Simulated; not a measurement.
{"material": "amorphous ZrO₂ on monolayer MoS₂", "family": "amorphous insulators on monolayer channels", "design": {"channel": "MoS2", "host": "Zr", "guest": null, "share": 0.4, "nitrogen": 0}, "what": "one periodic stack of amorphous ZrO₂ and monolayer MoS₂, with two interfaces", "formula": "Mo12Zr37H8O78S24", "method": "A stack is periodic, with one perfect trigonal prismatic sheet of 12 formula units between the two faces of a film of the insulator. The film was melted and quenched alone by the learned potential PET-MAD, with every mass set to 25 u, and four hydrogens on each face, which extra anions balance (two H₂O in an oxide). Restraints kept it within 21 Å, the anions apart, and each hydrogen on an anion near its face. That potential, with D3's dispersion, laid the sheet on the film and set the stack's height. Then r²SCAN+rVV10 relaxed its atoms for up to about eight steps at Γ, and r²SCAN at one other k-point lined up the sheet and the film's middle by the potentials at their atoms. The insulator's edges are medians over 6 cells of the glass alone, which PET-MAD quenched and r²SCAN relaxed. They are from PBE0 with 1/ε∞ of exact exchange, in one snapshot of PET-MAD's zero-point and 300 K vibrations. The sheet is cut from the 2H crystal, as r²SCAN+rVV10 relaxes that. Its edges are the free sheet's in HSE06, each moved as spin–orbit coupling moves r²SCAN's. The code is our DFT code, but for the crystal, the spin–orbit shifts and the glass's ε∞, which are VASP's.", "check_against_measurements": {"summary": "This method failed its check, against 20 barriers for holes by photoemission on MoS₂ and WS₂ of one or more layers. A change of insulator was 1.31 eV off (root mean square), where 0.5 was allowed and predicting no change gives 1.28. The values were 1.0 eV off, and the worst, one each of TiO₂ and ZnO, 2.5 eV. Three changes of channel on silica were 0.95 eV off, against 0.57. Six conduction edges by internal photoemission were from 0.4 eV too low to 1.4 eV too high. These figures are from before hydrogen was tethered to the anions in the melt. The channel's gap, which the barrier for electrons subtracts, is unchecked, as are the density, the permittivity and the bonds.", "properties": {}}, "caveats": ["The barriers rest on the dipoles of the film's faces, which the potential and the assumed amount of hydrogen set, and the standard errors leave that out. The potential feels no long-range field, and nothing keeps a film unpolarised. So a stack's barriers are for the film's middle, between faces whose own can differ by 2 eV. An insulator that is grown on a sheet may meet it quite differently, and its screening of the sheet's gap isn't included.", "A stack has a gap if r²SCAN gives it over 0.3 eV at its one k-point. The others are averaged in, and the mean is unsound if they are the majority.", "By our own rule, a cell is partly crystallised if its cations' strongest Bragg peak is over half a perfect crystal's. Glassy ones have 0.15 to 0.4 of it, and some lie between.", "The hybrid's gaps of these glasses can miss those of real films by about 2 eV either way. Silica's is 9.9 eV against a measured 8.9 (Afanas'ev and Stesmans, 2000).", "The quick quench leaves defects in some films, such as molecules of water, or silicon with under four anions."], "against_photoemission": "In this design's mean, the barrier for holes is 1.17 eV below one group's measured value. In this design's estimate for four sheets, against channels of more than one layer, the barrier for holes is 0.57 eV above one group's measured value. Those two groups' measurements conflict by about 1.7 eV, once the calculated change with thickness is allowed for.", "this_stack": {"electron_barrier_ev": 1.866, "hole_barrier_ev": 1.494, "r2scan_gap_at_one_k_point_ev": 2.139}, "mean_of_all_stacks": {"electron_barrier_ev": 1.768, "hole_barrier_ev": 1.591, "percent_with_a_gap": 100.0}, "partly_crystallised": false, "strongest_bragg_peak_of_the_cations": 0.397, "closest_pair_across_without_hydrogen": {"atoms": "S–O", "angstrom": 3.09}, "hydrogens_on_no_anion": 0, "quench_ps": 14.4, "structure_from_learned_potential": {"lattice_angstrom": [[11.0, 0.0, 0.0], [-5.5, 9.526, 0.0], [0.0, 0.0, 25.512]], "sites_fractional": [["Mo", 0.1619, 0.6629, 0.0584], ["S", 0.8284, 0.3291, 0.998], ["S", 0.8286, 0.329, 0.1195], ["Mo", 0.3287, 0.9966, 0.0586], ["S", 0.9952, 0.6628, 0.9976], ["S", 0.9965, 0.6644, 0.1193], ["Mo", 0.1629, 0.1623, 0.0587], ["S", 0.8287, 0.8278, 0.9984], ["S", 0.83, 0.8295, 0.1197], ["Mo", 0.3282, 0.4952, 0.0581], ["S", 0.9966, 0.1633, 0.9984], ["S", 0.9962, 0.163, 0.1195], ["Mo", 0.4951, 0.8294, 0.0585], ["S", 0.1615, 0.4957, 0.9974], ["S", 0.1624, 0.4966, 0.1193], ["Mo", 0.4956, 0.3291, 0.0588], ["S", 0.1626, 0.9965, 0.9975], ["S", 0.1627, 0.9963, 0.1196], ["Mo", 0.662, 0.6622, 0.0591], ["S", 0.3294, 0.3287, 0.9977], ["S", 0.3289, 0.3298, 0.1195], ["Mo", 0.8291, 0.9956, 0.0589], ["S", 0.4962, 0.663, 0.9975], ["S", 0.4935, 0.6619, 0.1191], ["Mo", 0.6617, 0.1627, 0.0589], ["S", 0.329, 0.8302, 0.9976], ["S", 0.3286, 0.8299, 0.1194], ["Mo", 0.829, 0.4963, 0.0589], ["S", 0.4958, 0.1632, 0.9979], ["S", 0.495, 0.1627, 0.1196], ["Mo", 0.9967, 0.8301, 0.0585], ["S", 0.6621, 0.4959, 0.998], ["S", 0.662, 0.496, 0.12], ["Mo", 0.9955, 0.3295, 0.0587], ["S", 0.6621, 0.9967, 0.998], ["S", 0.6618, 0.9958, 0.1196], ["O", 0.9959, 0.2905, 0.6296], ["O", 0.0239, 0.7209, 0.6627], ["O", 0.5304, 0.8106, 0.3215], ["O", 0.8751, 0.5023, 0.4726], ["O", 0.9029, 0.9767, 0.3682], ["Zr", 0.1416, 0.1843, 0.6216], ["Zr", 0.1635, 0.8879, 0.47], ["O", 0.2386, 0.0166, 0.7414], ["O", 0.498, 0.5466, 0.7537], ["O", 0.328, 0.537, 0.2804], ["O", 0.7572, 0.0945, 0.3538], ["O", 0.1065, 0.39, 0.4275], ["O", 0.1462, 0.9517, 0.3948], ["Zr", 0.1482, 0.3427, 0.5042], ["O", 0.8536, 0.2984, 0.4209], ["O", 0.6447, 0.5233, 0.4383], ["O", 0.8406, 0.9785, 0.8946], ["Zr", 0.6218, 0.1643, 0.3753], ["Zr", 0.7835, 0.2982, 0.4959], ["Zr", 0.9841, 0.489, 0.6134], ["O", 0.3592, 0.8994, 0.6622], ["O", 0.9748, 0.6451, 0.3721], ["O", 0.7844, 0.0117, 0.449], ["O", 0.9549, 0.7647, 0.2903], ["O", 0.2537, 0.3663, 0.6707], ["Zr", 0.8833, 0.5865, 0.7281], ["O", 0.5537, 0.0961, 0.7166], ["O", 0.7167, 0.9938, 0.6503], ["Zr", 0.2331, 0.4667, 0.3492], ["O", 0.0615, 0.131, 0.4582], ["O", 0.444, 0.2621, 0.3761], ["Zr", 0.0288, 0.5272, 0.4175], ["O", 0.4734, 0.1635, 0.6012], ["Zr", 0.7097, 0.2225, 0.7671], ["O", 0.088, 0.9017, 0.8562], ["O", 0.4725, 0.7694, 0.5521], ["Zr", 0.8204, 0.1324, 0.5885], ["O", 0.0381, 0.4549, 0.3359], ["Zr", 0.0244, 0.6091, 0.2946], ["O", 0.4821, 0.3103, 0.6797], ["O", 0.1844, 0.0274, 0.6342], ["Zr", 0.2573, 0.6782, 0.5376], ["O", 0.5794, 0.5914, 0.5268], ["O", 0.2437, 0.299, 0.5612], ["O", 0.6372, 0.0983, 0.536], ["O", 0.9238, 0.9819, 0.7867], ["O", 0.872, 0.223, 0.7403], ["O", 0.8225, 0.7738, 0.5474], ["O", 0.6667, 0.9019, 0.7483], ["Zr", 0.3712, 0.8384, 0.3435], ["O", 0.0844, 0.9182, 0.5338], ["O", 0.3634, 0.9131, 0.5105], ["Zr", 0.0615, 0.8964, 0.7809], ["O", 0.1443, 0.2465, 0.3581], ["O", 0.1973, 0.4392, 0.771], ["O", 0.9078, 0.6098, 0.5722], ["Zr", 0.6056, 0.4521, 0.3635], ["O", 0.5643, 0.7726, 0.8403], ["Zr", 0.4597, 0.491, 0.6806], ["O", 0.1433, 0.6952, 0.4732], ["O", 0.0783, 0.7165, 0.7618], ["O", 0.364, 0.7397, 0.741], ["Zr", 0.3792, 0.6009, 0.7939], ["Zr", 0.8419, 0.935, 0.7077], ["Zr", 0.5318, 0.8912, 0.6916], ["O", 0.6436, 0.7463, 0.2281], ["O", 0.4408, 0.5235, 0.3717], ["O", 0.8003, 0.451, 0.6656], ["Zr", 0.1975, 0.7211, 0.6954], ["Zr", 0.4659, 0.1387, 0.5216], ["Zr", 0.6316, 0.7353, 0.5868], ["O", 0.579, 0.4782, 0.2818], ["O", 0.7717, 0.4254, 0.7757], ["O", 0.0195, 0.1151, 0.6934], ["Zr", 0.9066, 0.9649, 0.5024], ["O", 0.7988, 0.3151, 0.5844], ["Zr", 0.7705, 0.5946, 0.505], ["Zr", 0.5331, 0.6407, 0.2889], ["O", 0.8684, 0.7605, 0.7401], ["O", 0.5944, 0.1944, 0.4545], ["Zr", 0.9327, 0.8127, 0.3695], ["O", 0.9705, 0.058, 0.5781], ["O", 0.4599, 0.0418, 0.33], ["O", 0.6979, 0.1096, 0.8287], ["O", 0.6328, 0.3675, 0.5324], ["O", 0.7099, 0.7098, 0.35], ["O", 0.0525, 0.5064, 0.6948], ["O", 0.7137, 0.3626, 0.3463], ["O", 0.3094, 0.5546, 0.4968], ["Zr", 0.6361, 0.3687, 0.6153], ["O", 0.9188, 0.2179, 0.5163], ["O", 0.2551, 0.649, 0.3859], ["Zr", 0.6822, 0.8852, 0.3805], ["O", 0.0789, 0.4761, 0.5422], ["Zr", 0.4716, 0.5504, 0.4575], ["O", 0.3361, 0.5516, 0.8696], ["O", 0.2199, 0.7538, 0.2892], ["Zr", 0.3686, 0.0894, 0.6791], ["O", 0.5114, 0.7027, 0.6558], ["Zr", 0.7499, 0.962, 0.8275], ["Zr", 0.0676, 0.3284, 0.7136], ["Zr", 0.254, 0.1805, 0.4071], ["O", 0.9115, 0.7941, 0.4533], ["O", 0.308, 0.1008, 0.4733], ["O", 0.5202, 0.9377, 0.4117], ["O", 0.8228, 0.8188, 0.6427], ["O", 0.5841, 0.7619, 0.4461], ["O", 0.6077, 0.5381, 0.6222], ["Zr", 0.9467, 0.1807, 0.399], ["Zr", 0.983, 0.8174, 0.6028], ["O", 0.1962, 0.6595, 0.6139], ["O", 0.7269, 0.9309, 0.544], ["Zr", 0.566, 0.9155, 0.4916], ["O", 0.9412, 0.5187, 0.2287], ["O", 0.3171, 0.3449, 0.4565], ["H", 0.9091, 0.7784, 0.2607], ["H", 0.66, 0.8241, 0.2065], ["H", 0.8759, 0.4427, 0.2072], ["H", 0.5539, 0.4025, 0.2576], ["H", 0.8748, 0.024, 0.9277], ["H", 0.0391, 0.9243, 0.8823], ["H", 0.5387, 0.7386, 0.8758], ["H", 0.2505, 0.4722, 0.8816]]}, "structure_after_r2scan": {"lattice_angstrom": [[11.0, 0.0, 0.0], [-5.5, 9.526, 0.0], [0.0, 0.0, 25.512]], "sites_fractional": [["Mo", 0.1625, 0.6405, 0.0595], ["S", 0.8288, 0.3073, 0.9989], ["S", 0.8291, 0.3072, 0.1213], ["Mo", 0.3292, 0.9737, 0.0598], ["S", 0.9954, 0.6404, 0.9984], ["S", 0.9971, 0.6419, 0.1207], ["Mo", 0.1628, 0.1403, 0.06], ["S", 0.8284, 0.8059, 0.999], ["S", 0.8298, 0.8068, 0.1211], ["Mo", 0.3284, 0.4733, 0.0593], ["S", 0.9964, 0.1413, 0.9993], ["S", 0.9959, 0.1403, 0.1212], ["Mo", 0.4951, 0.8063, 0.0598], ["S", 0.1615, 0.4732, 0.9983], ["S", 0.1627, 0.4744, 0.121], ["Mo", 0.4959, 0.3072, 0.0601], ["S", 0.1627, 0.9741, 0.9985], ["S", 0.1626, 0.9736, 0.1212], ["Mo", 0.6619, 0.6401, 0.0602], ["S", 0.3294, 0.3065, 0.9986], ["S", 0.329, 0.3076, 0.1211], ["Mo", 0.8289, 0.9732, 0.06], ["S", 0.4961, 0.6403, 0.9984], ["S", 0.4936, 0.6387, 0.1207], ["Mo", 0.6622, 0.1405, 0.0602], ["S", 0.3291, 0.8072, 0.9984], ["S", 0.3288, 0.8067, 0.121], ["Mo", 0.8294, 0.4744, 0.0602], ["S", 0.4961, 0.1407, 0.9988], ["S", 0.4953, 0.1402, 0.1213], ["Mo", 0.9962, 0.8073, 0.0597], ["S", 0.6626, 0.4739, 0.999], ["S", 0.6625, 0.474, 0.1217], ["Mo", 0.9957, 0.3076, 0.0601], ["S", 0.6619, 0.9738, 0.9989], ["S", 0.6618, 0.9727, 0.1212], ["O", 0.9942, 0.297, 0.6301], ["O", 0.0011, 0.7229, 0.6716], ["O", 0.5314, 0.8185, 0.3201], ["O", 0.8813, 0.5121, 0.476], ["O", 0.9036, 0.986, 0.3701], ["Zr", 0.1444, 0.1902, 0.6202], ["Zr", 0.1646, 0.895, 0.4705], ["O", 0.2273, 0.9608, 0.7307], ["O", 0.496, 0.5562, 0.7535], ["O", 0.3276, 0.5448, 0.2804], ["O", 0.7564, 0.1032, 0.3539], ["O", 0.104, 0.3974, 0.4277], ["O", 0.1463, 0.9581, 0.3958], ["Zr", 0.1533, 0.3548, 0.5046], ["O", 0.8504, 0.3096, 0.4197], ["O", 0.6427, 0.529, 0.4367], ["O", 0.8568, 0.9684, 0.8917], ["Zr", 0.6145, 0.1658, 0.3745], ["Zr", 0.7808, 0.3039, 0.4947], ["Zr", 0.9886, 0.4911, 0.6149], ["O", 0.3698, 0.9051, 0.6566], ["O", 0.9716, 0.6509, 0.3714], ["O", 0.7828, 0.022, 0.4498], ["O", 0.9525, 0.7735, 0.2901], ["O", 0.2575, 0.3701, 0.6699], ["Zr", 0.8643, 0.5835, 0.7332], ["O", 0.5539, 0.0959, 0.7182], ["O", 0.7182, 0.9984, 0.6487], ["Zr", 0.2298, 0.4717, 0.3482], ["O", 0.0604, 0.1372, 0.4593], ["O", 0.4389, 0.2577, 0.3781], ["Zr", 0.0275, 0.5345, 0.417], ["O", 0.4903, 0.175, 0.6018], ["Zr", 0.7118, 0.2239, 0.7683], ["O", 0.09, 0.9129, 0.8541], ["O", 0.4718, 0.7784, 0.5525], ["Zr", 0.8216, 0.1398, 0.587], ["O", 0.0365, 0.4628, 0.3349], ["Zr", 0.0153, 0.6124, 0.2939], ["O", 0.4921, 0.3191, 0.6805], ["O", 0.2054, 0.0501, 0.6326], ["Zr", 0.2593, 0.6951, 0.5376], ["O", 0.5747, 0.5961, 0.5264], ["O", 0.2494, 0.312, 0.5611], ["O", 0.6404, 0.1053, 0.5359], ["O", 0.9336, 0.9917, 0.783], ["O", 0.88, 0.2408, 0.7392], ["O", 0.8214, 0.774, 0.5467], ["O", 0.6731, 0.9103, 0.7473], ["Zr", 0.3674, 0.8404, 0.341], ["O", 0.0814, 0.9135, 0.5358], ["O", 0.3664, 0.9231, 0.5079], ["Zr", 0.0555, 0.889, 0.7795], ["O", 0.1418, 0.2532, 0.3592], ["O", 0.2004, 0.4456, 0.7716], ["O", 0.87, 0.5868, 0.5785], ["Zr", 0.5941, 0.4483, 0.3631], ["O", 0.5695, 0.7777, 0.8385], ["Zr", 0.4626, 0.4949, 0.6811], ["O", 0.1444, 0.7018, 0.4729], ["O", 0.0555, 0.6999, 0.7668], ["O", 0.359, 0.7518, 0.7397], ["Zr", 0.377, 0.6158, 0.7923], ["Zr", 0.846, 0.9423, 0.7052], ["Zr", 0.5323, 0.8939, 0.6912], ["O", 0.6469, 0.7507, 0.2281], ["O", 0.4398, 0.5278, 0.3699], ["O", 0.8046, 0.4446, 0.6709], ["Zr", 0.1927, 0.7542, 0.6961], ["Zr", 0.4672, 0.1481, 0.5218], ["Zr", 0.6322, 0.7415, 0.5865], ["O", 0.5777, 0.4825, 0.2814], ["O", 0.7564, 0.4194, 0.7804], ["O", 0.0239, 0.1226, 0.6914], ["Zr", 0.9063, 0.9672, 0.5024], ["O", 0.8018, 0.3225, 0.5838], ["Zr", 0.7629, 0.5952, 0.5032], ["Zr", 0.5336, 0.6474, 0.2887], ["O", 0.8525, 0.7592, 0.7442], ["O", 0.5895, 0.1933, 0.4544], ["Zr", 0.9287, 0.819, 0.3695], ["O", 0.9753, 0.0751, 0.5738], ["O", 0.4559, 0.043, 0.3282], ["O", 0.7125, 0.1128, 0.8295], ["O", 0.631, 0.3711, 0.5305], ["O", 0.7112, 0.7236, 0.3502], ["O", 0.0906, 0.5318, 0.6878], ["O", 0.7069, 0.365, 0.3455], ["O", 0.3091, 0.5683, 0.4935], ["Zr", 0.653, 0.386, 0.6152], ["O", 0.9228, 0.2376, 0.5145], ["O", 0.2543, 0.6538, 0.3852], ["Zr", 0.6827, 0.8945, 0.3798], ["O", 0.1022, 0.4891, 0.5511], ["Zr", 0.4689, 0.5604, 0.4569], ["O", 0.3253, 0.5829, 0.8684], ["O", 0.2128, 0.7532, 0.288], ["Zr", 0.3832, 0.098, 0.6741], ["O", 0.5135, 0.7074, 0.6555], ["Zr", 0.7594, 0.9636, 0.826], ["Zr", 0.0758, 0.3422, 0.7125], ["Zr", 0.2477, 0.1841, 0.4083], ["O", 0.9112, 0.8, 0.4531], ["O", 0.3026, 0.1088, 0.4765], ["O", 0.5189, 0.9422, 0.4102], ["O", 0.8327, 0.829, 0.6407], ["O", 0.5881, 0.771, 0.4457], ["O", 0.6128, 0.5479, 0.6229], ["Zr", 0.9434, 0.1886, 0.401], ["Zr", 0.977, 0.7947, 0.6012], ["O", 0.1565, 0.7092, 0.6039], ["O", 0.7281, 0.9353, 0.5431], ["Zr", 0.5681, 0.9246, 0.4902], ["O", 0.9086, 0.5135, 0.2316], ["O", 0.3167, 0.3544, 0.4557], ["H", 0.9119, 0.7931, 0.2601], ["H", 0.6818, 0.8319, 0.2061], ["H", 0.8537, 0.4308, 0.2111], ["H", 0.641, 0.4744, 0.2573], ["H", 0.857, 0.0079, 0.9253], ["H", 0.0304, 0.9287, 0.878], ["H", 0.5378, 0.7458, 0.8739], ["H", 0.2342, 0.5116, 0.88]]}, "definitions": "The barrier for holes is the channel's valence edge less the insulator's, and that for electrons is the insulator's conduction edge less the channel's. By our own rule, the glass's valence edge passes over one filled level for every 20 anions, which in oxides usually puts it 0.2 to 0.7 eV under the highest, and with nitrogen can put it further. Its conduction edge passes over up to as many empty levels that are spread over fewer than ten atoms.", "run_times": ["r²SCAN and HSE06 on the channel in our DFT code, 2 runs (3 to 12 atoms): 8 to 30 s each on 16 vCPUs (AMD EPYC, Intel Xeon).", "melt, quench and vibrations of the glass with PET-MAD, 6 runs (99 atoms): 888 to 1,535 s each on 4 vCPUs (AMD EPYC, Intel Xeon).", "r²SCAN relaxation of the glass in our DFT code, 6 runs (99 atoms): 70 to 394 s each on 16 vCPUs (AMD EPYC, Intel Xeon).", "levels of the glass in our DFT code, once with HSE06 and twice with dielectric-dependent PBE0, 6 runs (99 atoms): 195 to 486 s each on 16 vCPUs (AMD EPYC, Intel Xeon).", "melt and quench of the film with PET-MAD, 16 runs (123 atoms): 1,994 to 2,267 s each on 4 vCPUs (AMD EPYC).", "relaxation of the sheet on the film with PET-MAD and D3, 16 runs (159 atoms): 341 to 618 s each on 4 vCPUs (AMD EPYC).", "r²SCAN+rVV10 relaxation of the stack in our DFT code, 16 runs (159 atoms): 67 to 252 s each on 16 vCPUs (AMD EPYC, Intel Xeon)."]}